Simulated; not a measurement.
{"material": "amorphous Ti₆₁Hf₃₉ oxide", "nominal_atomic_percent": {"Hf": 13.0, "O": 66.67, "Ti": 20.33}, "how_its_cells_were_made": "The learned potential PET-MAD-S 1.6 cooled 6 melts of about 100 atoms (starting temperature 3800 to 4100 K) at 83 to 91 K/ps, with its pressure corrected to DFT's, to 45% of their starting temperature, and then to 300 K in a few ps. VASP, in r²SCAN+rVV10 without spin, then relaxed each glass's atoms and volume at 0 K. Springs kept the hot anions from pairing. So fast a quench leaves more disorder than a real glass has, and the composition may really crystallise or unmix.", "cell": "Number 4 of 6. One cell's values scatter about the glass's.", "atoms_in_the_cell": {"Hf": 13, "O": 66, "Ti": 20}, "structure": {"method": "A learned potential's quench, last relaxed in r²SCAN+rVV10 by our DFT code.", "cubic_cell_side_angstrom": 10.35, "positions_angstrom": {"Hf": [[6.59, 1.09, 2.72], [9.72, 1.37, 0.42], [0.09, 8.79, 2.67], [2.74, 4.41, 2.71], [3.65, 6.3, 5.39], [4.42, 4.07, 8.22], [9.48, 8.38, 9.58], [1.88, 0.99, 2.88], [6.15, 4.3, 2.21], [4.23, 9.06, 3.11], [2.4, 9.06, 0.5], [8.22, 2.62, 7.38], [7.1, 9.09, 5.16]], "O": [[10.35, 2.12, 2.17], [3.91, 4.42, 4.36], [0.01, 5.09, 9.35], [8.86, 9.04, 1.2], [8.0, 8.35, 8.35], [1.32, 9.65, 7.11], [9.04, 9.37, 5.96], [2.11, 7.28, 6.41], [4.78, 4.96, 6.5], [10.24, 6.76, 2.58], [3.57, 0.19, 1.56], [7.43, 0.98, 8.56], [4.72, 2.24, 6.29], [6.23, 9.35, 7.0], [5.12, 1.06, 9.35], [7.87, 8.02, 3.51], [2.98, 8.12, 9.17], [7.28, 3.95, 6.05], [8.76, 6.67, 0.19], [4.36, 4.98, 1.64], [6.19, 3.12, 8.29], [10.09, 10.31, 9.27], [8.58, 2.95, 9.43], [9.66, 2.6, 4.75], [3.86, 10.28, 7.01], [2.3, 6.24, 3.79], [0.79, 0.03, 1.3], [5.68, 10.17, 4.17], [4.61, 5.57, 9.34], [2.49, 0.41, 9.55], [2.09, 8.92, 2.68], [0.73, 2.36, 9.58], [9.82, 4.0, 7.15], [7.09, 7.15, 6.0], [0.43, 7.97, 4.55], [2.2, 4.77, 8.14], [1.35, 4.78, 5.78], [2.05, 2.07, 7.12], [5.49, 2.6, 3.67], [7.76, 1.16, 0.88], [6.82, 4.12, 0.3], [0.31, 0.11, 4.01], [3.88, 7.85, 1.33], [4.66, 7.6, 4.32], [4.58, 7.46, 7.08], [0.79, 4.39, 3.22], [7.27, 1.25, 6.12], [8.11, 0.31, 3.81], [3.33, 3.08, 9.68], [7.7, 2.94, 2.74], [9.29, 4.51, 1.29], [3.2, 0.17, 4.27], [1.97, 2.27, 4.63], [7.46, 5.72, 8.41], [9.02, 5.14, 4.06], [5.94, 7.75, 9.75], [6.39, 5.14, 4.11], [9.79, 6.4, 6.05], [6.1, 9.39, 1.9], [9.97, 1.48, 6.89], [2.73, 2.54, 1.87], [5.46, 2.23, 1.17], [0.77, 7.81, 0.49], [0.18, 7.4, 8.12], [6.44, 6.39, 1.64], [1.78, 5.07, 0.85]], "Ti": [[5.49, 3.67, 5.14], [3.27, 1.21, 5.83], [0.77, 3.0, 5.93], [7.35, 8.07, 1.81], [6.52, 7.43, 8.01], [9.34, 0.75, 5.08], [0.18, 8.27, 6.34], [3.87, 1.56, 0.28], [5.94, 0.71, 7.44], [1.61, 3.98, 9.69], [6.71, 2.16, 9.97], [1.16, 0.77, 8.26], [3.17, 8.5, 7.47], [0.5, 5.55, 7.48], [8.27, 4.91, 9.8], [9.43, 3.55, 2.94], [0.1, 5.96, 0.98], [0.48, 6.0, 4.35], [7.77, 5.57, 5.31], [4.93, 6.62, 0.45]]}}, "density": {"method": "The volume that VASP's r²SCAN+rVV10 gave after the learned potential's quench.", "known_error": "It was 4% from the measured density (root mean square) in 45 oxide glasses and dense films.", "g_per_cm3": 6.49}, "thermal_conductivity": {"method": "Calculated by the harmonic theory of Allen and Feldman, in r²SCAN+rVV10 without spin, by our plane-wave PAW DFT code. That relaxed the cell's atoms again at its volume, to 0.003 eV/Å, and found its force constants by perturbation theory, at 500 eV and Γ. They were interpolated to 4×4×4 wavevectors, with the long-ranged forces of the Born charges. A mode's diffusivity sums its couplings to the others by the heat flux, and we gave that sum's delta function a Gaussian's standard deviation of 1.2 meV, which is four spacings of the lower half of the modes. The modes have Bose–Einstein statistics, and the structure is frozen at every temperature. Anharmonicity, the long free paths of sound waves, any electrons' heat and a film's interfaces are left out.", "known_error": "It usually reads low, and it failed its check on films. For about 55 bulk oxide glasses at room temperature, it gave a median 0.8 of the measured value, and 0.65 to 1.1 for eight in ten. About a quarter of those were measured as diffusivities, which we multiplied by our own heat capacities. For 19 oxide and nitride films the median was 0.8 too, but that range was 0.5 to 1.6, and it predicted the changes between one laboratory's films no better than assuming none. In–Zn and In–Ga–Zn oxides read 0.45 to 0.75, and no oxide of Hf or Zr could be checked. Other temperatures are nearly unchecked, and the cold values can be much lower still, as Si₃N₄'s was at 100 K.", "at_300_k_w_per_m_k": 0.994, "along_x_y_and_z_at_300_k_w_per_m_k": [0.946, 0.996, 1.04], "by_temperature_w_per_m_k": {"100 K": 0.431, "150 K": 0.636, "200 K": 0.794, "250 K": 0.91, "300 K": 0.994, "400 K": 1.1, "500 K": 1.16, "600 K": 1.2}}, "dielectric_response": {"method": "Perturbation theory in r²SCAN+rVV10 by our DFT code, on a shifted 2×2×2 mesh, with the ions' part from the harmonic modes at Γ. One soft mode can dominate that part in a cell.", "known_error": "These weren't themselves checked against measurements. In 356 oxide cells both constants were a median 2% above those of a method in VASP, whose static constant erred by about 25% against measured oxides. That one was 1.6 to 1.8 times too high for five of nine films with much La or Zr, and only 0.4 to 0.6 of the four highest measured constants, those of Nb₂O₅, SrTa₂O₆, LaLuO₃ and a bismuth borate.", "electronic_dielectric_constant": 5.33, "static_dielectric_constant": 31.4, "mean_born_charges_e": {"Hf": 5.45, "O": -2.62, "Ti": 5.12}}, "run_times": ["r²SCAN+rVV10 relaxation, perturbation theory with a field and Allen–Feldman sums in our DFT code (99 atoms): 771 s on 16 vCPUs (AMD EPYC)."]}